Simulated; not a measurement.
{"formula": "LiCoMnO4", "space_group": "Imma", "property": "refractive index and optical absorption", "method": {"name": "r²SCAN+U by independent particles, moved to HSE06's gap, without excitons, local fields, phonons or spin–orbit coupling", "program": "dft", "known_error": "In our test on pyrite, in which so large a shift was set by d levels, this method put the edge of absorption over 1 eV too high."}, "notes": ["In a magnet one shift for all transitions is crude, and those within an ion's own shell, which colour many such crystals, are missing.", "The onsets share the error of HSE06's gap. In our tests on 44 magnetic insulators of 3d metals, HSE06 missed the measured gap, mostly an edge of absorption, by 0.7 eV on average, and was usually too wide.", "The remaining notes are on the crystal's structure and ground state.", "In our tests on oxides, the gap in r²SCAN with a U missed measured ones by 0.5 eV on average, and was about as often too wide as too narrow.", "r²SCAN+U can choose the wrong magnetic order, or give one to a crystal that really has none."], "caution": "Some of these results are doubtful; see the notes after them.", "values": {"refractive_index_at_long_wavelengths": 2.31, "electronic_permittivity": 5.35, "refractive_index_at_589_nm": 2.43, "refractive_index_at_589_nm_by_polarisation": {"along a": 2.38, "along b": 2.45, "along c": 2.45}, "birefringence_at_long_wavelengths": 0.055, "birefringence_at_589_nm": 0.069, "abbe_number": 15, "onset_of_direct_absorption_at_1_per_μm_eV": 3.54, "onset_above_band_gap_eV": 0.27, "onset_of_direct_absorption_at_10_per_μm_eV": 3.89, "direct_absorption_at_589_nm_per_μm": 0, "efficiency_of_an_ideal_solar_cell_0.5_μm_thick_by_direct_absorption_percent": 1.0}, "structure": {"cell": {"a": 5.684, "b": 5.709, "c": 7.999}, "sites": [["Li", "4e", 0, 0.25, 0.6286], ["Co", "4c", 0.25, 0.25, 0.25], ["Mn", "4a", 0, 0, 0], ["O", "8h", 0, 0.0269, 0.236], ["O", "8i", 0.2231, 0.25, 0.0105]], "relaxed_in": "r²SCAN+U (U = 2.3 eV on Co and 1.7 eV on Mn)", "starting_structure": "a calculated one from the Open Quantum Materials Database"}, "ground_state": {"method": "r²SCAN+U", "program": "dft", "energy_above_hull_meV_per_atom": 0, "magnetic_order": "antiferromagnetic"}, "notes_on_the_results": {"notes": ["The shift to HSE06's gap, of 1.20 eV, is probably set by d or f levels. It would then be false for the other transitions, and this spectrum far from the real one.", "Every transition is moved up by 1.20 eV, which makes the least direct gap 3.51 eV, as in HSE06. The band gap in HSE06 is 3.27 eV, and without phonons nothing is absorbed between the two.", "The transition across r²SCAN+U's least direct gap is weak: its Kane energy 2|p|²/m is 0.01 eV, as a mean over polarisations (0.03 along a, 0.00 along b and 0.00 along c). The first transition at that point whose mean Kane energy is 1 eV or more lies 1.55 eV higher.", "Some polarisation reaches 1 per μm at 3.53 eV, and at 3.69 eV all of them do, a spread of 0.16 eV. By axis, it is first reached at 3.53 eV along a, 3.53 eV along b and 3.69 eV along c.", "Up to 11 eV, the mean ε₂, smoothed by 0.1 eV, has peaks of 7.8 at 5.3 eV and 9.1 at 6.2 eV.", "If this gap lies between the filled and the empty d levels of Co, HSE06 may overstate it, since in pyrite it sets such levels over 1 eV farther apart than GW does (Zhang and Jiang, 2021, Front. Chem. 9, 747972). The onsets would then be too high, and the index too low.", "The remaining notes are on the crystal's structure and ground state.", "The crystal's relaxation began in space group C2/c with 14 atoms in the primitive cell, and ended within 0.03 Å of the higher symmetry of space group Imma.", "Learned potentials relaxed some other structures of this formula and put them higher, and DFT didn't calculate them, so one may still be lower."]}, "run_times": {"this_property": ["HSE06 single point with band energies (28 atoms, 36 k-points, bands at 9 k-points, spin-polarised): 2.7 min on 16 vCPUs (Intel Xeon).", "r²SCAN+U single point with independent-particle optics (28 atoms, 150 k-points, 75-point k-mesh for the optics, 224 bands, k·p interpolation between the k-points, spin-polarised): 2.2 min on 16 vCPUs (Intel Xeon).", "r²SCAN+U single point with independent-particle optics (28 atoms, 150 k-points, 1 k-point for the optics, 77 empty bands, spin-polarised): 41 s on 16 vCPUs (AMD EPYC).", "Together these used 89 vCPU-minutes."]}}